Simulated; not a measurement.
{"film": "amorphous Ga–Zn oxide (Ga:Zn = 1:1)", "defect": "an oxygen vacancy", "method": "Plane-wave PAW DFT in VASP 6.6.1, with the potentials In_d, Ga_d_GW, Zn, O and H, at 450 eV, in a periodic amorphous cell of about 72 metal atoms, made self-consistent at the one k-point (¼, ¼, ¼). Each run begins with a rough one in PBEsol, which in a charged cell gives a BRMIX warning, as it starts from neutral atoms. Every run is a single point at a structure that r²SCAN relaxed in our DFT code, in a cell that a learned potential had quenched. A defect's structure is a minimum from a search about one site. It needn't be the lowest there, nor its charge the stable one. The cell has one defect for about 100 O, and a uniform background cancels any charge. Its O are matched to the perfect film's by the least movement, which also names any vacant site, and a distance from the defect is from the nearest of that site and its H. r²SCAN and LAK are meta-GGAs, and HSE06 is a screened hybrid. A quadrupole coupling, as NMR sees it, is C_Q = eQV_zz/h, where V_zz is the largest principal value in size of the electric field gradient at the nucleus, with the atoms at rest and no spin. η is that tensor's asymmetry, from 0 to 1, and near 1 the sign of C_Q means little. Q is 2.85783 for ²H, −25.58 for ¹⁷O, 772 for ¹¹⁵In, 107 for ⁷¹Ga and 122 for ⁶⁷Zn, in mb (Pyykkö, Mol. Phys. 116, 1328, 2018), the last good to 8%. The cores are frozen, so their polarisation is left out. The atoms described are any H, any hydroxyl's O, the nearest metal to any H on metal and, where electrons are trapped, the nearby metal or pair of metals whose spheres gain most s electrons in r²SCAN. Beside an H, those must also match the metals that hold the electrons in our DFT code. If that leaves no O or no metal, the most changed one is added, which is that within 4 Å whose 1s level the defect moves most, up or down. In, Ga and Zn count as bonded to O within 2.65, 2.35 and 2.5 Å, and to H within 2.45, 2.2 and 2.25, and H to O within 1.3.", "film's_making": "The film is modelled by 8 cubic, periodic and stoichiometric cells of 162 atoms, with no surface and no hydrogen of their own. A learned potential cooled each from a melt, at 10 K/ps from 1,900 to 700 K, at no pressure. r²SCAN relaxed the cells to zero pressure, though a cube keeps a shear stress of about 1 GPa, and aged them: it put a vacancy (neutral, and +2) or a proton at each O, or a hydride beside each metal atom, relaxed, undid that and relaxed again, and kept any form that was over 0.04 eV lower with no O–O or metal–metal bond. A wider search can still find lower ones. A sputtered or ALD film isn't made so, and its structure may differ.", "known_errors": "Against PySCF's r²SCAN with all electrons in 11 small molecules, the gradients at In, Ga and Zn were on average 10 to 12% too small with the usual potentials, and 2 to 4% with semicore ones, which free the next s and p shells. With either they were about 4% too small at O, and 3% too large at H. In four cells of amorphous InGaZnO₄, semicore potentials raised In's by 10%, Ga's by 9% and Zn's by 4%. No value here is corrected for that. In five defects' cells with the usual potentials, a cutoff of 600 eV or four k-points moved an element's in r²SCAN by under 1% on average. No larger cell was tried, and no second code has repeated a film.", "lab_check": "Against seven measured couplings of Zn, Ga and O in crystalline oxides and hydroxides, r²SCAN's median miss was 20%, which misses our bar of 15%, LAK's 20% and HSE06's 18%. r²SCAN's were 20 to 26% too small at three Ga, 43% at the one Zn, and up to 17% too large at three O. With semicore potentials, which we tried afterwards, its median miss was 18%. We found none at In or H, or in a film.", "series": "Quadrupole couplings: oxygen vacancies in amorphous Ga–Zn oxide (Ga:Zn = 1:1)", "cell": {"name": "cell 7, site 87", "atoms_with_no_defect": "Ga36 Zn36 O90", "side_Å": 12.69, "film's_density_g/cm³": 5.17}, "charge": "0", "metals_about_the_vacant_site_in_the_perfect_film": "GaZn2", "atoms_within_4_Å_of_the_defect_or_described_below,_by_their_numbers_in_this_cell,_xyz_in_Å": "the vacant site: 0.00 0.00 0.00; Ga 22: -0.12 -0.07 -1.44; Zn 44: -1.07 0.96 0.54; Zn 51: 0.42 -1.05 1.42; O 119: 1.50 0.14 -2.32; O 103: 0.19 -2.75 0.43; O 98: 2.31 -1.38 0.94; O 132: -0.12 -1.83 -2.22; O 100: -1.42 0.89 -2.47; O 102: -3.01 0.50 -0.01; O 139: -0.85 3.04 0.32; O 121: -1.48 1.53 2.36; O 127: 1.99 0.76 2.45; Ga 4: -0.90 -2.96 -1.02; O 114: -0.76 -1.24 2.93; Ga 35: 3.20 0.19 1.12; Ga 17: 1.99 -2.88 -0.06; Ga 13: 2.67 1.55 -1.99; O 145: 1.46 2.95 -1.76; Ga 11: -3.19 0.80 -1.87; O 125: 3.53 1.35 -0.33; O 116: -2.65 -2.69 -0.64; Ga 3: 1.70 -1.58 -3.12; Zn 54: 0.92 3.82 -0.10; Ga 15: -1.19 0.41 3.77", "nuclei": [{"nucleus": "¹⁷O of atom 100", "is": "the most changed O within 4 Å", "neighbours_(and_how_many_O_each_metal_has)": "Ga at 1.87 Å (4 O), Ga at 1.89 Å (4 O), Ga at 1.91 Å (3 O)", "from_the_defect_Å": 2.98, "in_the_perfect_film": "Ga at 1.85 Å (4 O), Ga at 1.88 Å (4 O), Ga at 1.91 Å (4 O)", "moved_from_there_Å": 0.02, "in_the_perfect_film_in_r²SCAN": {"C_Q_MHz": 5.57, "η": 0.11}, "C_Q_MHz": {"r²SCAN": 5.56, "LAK": 5.2, "HSE06": 5.78}, "η": {"r²SCAN": 0.13, "LAK": 0.13, "HSE06": 0.13}}, {"nucleus": "⁷¹Ga of atom 22", "is": "a metal with a share of the trapped electrons", "neighbours": "O at 1.86, 1.91 and 1.93 Å; nearest metal Zn at 2.43 Å", "from_the_defect_Å": 1.45, "in_the_perfect_film": "O at 1.80, 1.83, 1.85 and 1.88 Å; nearest metal Ga at 2.82 Å", "moved_from_there_Å": 0.36, "s_electrons_gained_in_r²SCAN": 0.09, "in_the_perfect_film_in_r²SCAN": {"C_Q_MHz": 12.6, "η": 0.73}, "C_Q_MHz": {"r²SCAN": -22.6, "LAK": -23.5, "HSE06": -23.5}, "η": {"r²SCAN": 0.33, "LAK": 0.34, "HSE06": 0.33}}, {"nucleus": "⁶⁷Zn of atom 44", "is": "a metal with a share of the trapped electrons", "neighbours": "O at 1.95, 2.07 and 2.10 Å; nearest metal Ga at 2.43 Å", "from_the_defect_Å": 1.54, "in_the_perfect_film": "O at 1.85, 1.92, 1.99 and 2.03 Å; nearest metal Ga at 2.81 Å", "moved_from_there_Å": 0.32, "s_electrons_gained_in_r²SCAN": 0.07, "in_the_perfect_film_in_r²SCAN": {"C_Q_MHz": -23.6, "η": 0.77}, "C_Q_MHz": {"r²SCAN": -23.7, "LAK": -24.5, "HSE06": -25.7}, "η": {"r²SCAN": 0.58, "LAK": 0.57, "HSE06": 0.53}}], "other_atoms_within_4_Å": {"columns": "the atom (and its neighbours), its distance from the defect in Å, C_Q in MHz in the perfect film in r²SCAN, the same here in r²SCAN, LAK and HSE06, and η here in r²SCAN", "rows": ["Zn 51 (3 O, was 4 O) 1.81 -18.5 -24.6 -24.7 -25.5 0.91", "O 119 (Ga3) 2.76 4.98 5.01 4.63 5.25 0.16", "O 103 (Ga2Zn) 2.79 2.64 3.06 2.88 3.17 0.07", "O 98 (Ga2Zn) 2.85 -4.37 4.32 4.00 4.50 0.94", "O 132 (Ga3) 2.88 5.23 5.52 5.26 5.63 0.26", "O 102 (Ga2Zn2) 3.05 -3.35 -3.24 -3.18 -3.33 0.68", "O 139 (GaZn3) 3.17 -2.60 -2.27 -2.21 -2.29 0.50", "O 121 (Ga2Zn) 3.18 4.22 4.14 3.87 4.33 0.62", "O 127 (Ga2Zn) 3.25 4.08 3.51 3.38 -3.62 0.98", "Ga 4 (4 O) 3.26 22.0 22.7 22.6 23.5 0.51", "O 114 (Ga2Zn) 3.27 4.93 4.91 4.59 5.06 0.41", "Ga 35 (4 O) 3.40 14.9 13.5 13.4 14.0 0.80", "Ga 17 (4 O) 3.50 24.5 26.2 26.3 26.9 0.23", "Ga 13 (4 O) 3.67 -13.5 -12.7 -12.7 -13.4 0.30", "O 145 (Ga2Zn) 3.74 5.32 5.26 4.92 5.44 0.33", "Ga 11 (4 O) 3.78 -19.1 -16.4 -16.4 -17.1 0.21", "O 125 (Ga2Zn) 3.80 6.23 6.06 5.70 6.24 0.56", "O 116 (GaZn2) 3.83 4.43 4.21 3.84 4.36 0.65", "Ga 3 (5 O) 3.89 16.8 17.6 17.7 18.2 0.51", "Zn 54 (4 O) 3.93 -7.6 -7.8 -7.9 -8.1 0.97", "Ga 15 (4 O) 3.97 13.2 13.1 13.3 13.5 0.94"]}, "run_times": ["r²SCAN ground state, with core levels and field gradients, in VASP, 2 runs (161 to 162 atoms): 580 to 645 s each on 16 vCPUs (AMD EPYC, Intel Xeon).", "LAK ground state, with core levels and field gradients, in VASP (161 atoms): 828 s on 16 vCPUs (AMD EPYC).", "HSE06 ground state, with core levels and field gradients, in VASP (161 atoms): 1,938 s on 16 vCPUs (Intel Xeon)."]}